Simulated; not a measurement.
{"formula": "K2CrO4", "space_group": "Pnma", "property": "large polarons", "method": {"name": "r²SCAN, by Fröhlich's model and Feynman's solution of it, from the band masses, the Born charges and the vibrations at Γ", "program": "dft", "known_error": "In our tests on six simple semiconductors and halides, the electrons' coupling lay within 20% of the value that follows from measurements in five (listed by Devreese, arXiv:cond-mat/0004497) and was half of it in CuCl (whose measured phonon we took from memory), and holes, edges of d or f bands and compounds of Pb, Bi or Po weren't tested."}, "notes": ["Masses are in electron masses, at the polar phonons' energy from each band edge, and α is the Fröhlich coupling. The model leaves out short-range forces, which can trap a carrier whatever its α.", "Here k is in the reciprocal vectors of the cell that is given.", "The remaining notes are on the crystal's structure and ground state.", "In a chromate or an alkali metal's vanadate, the gap in r²SCAN can be too wide, as four were by 15 to 23% in our tests."], "caution": "Some of these results are doubtful; see the notes after them.", "structure": {"cell": {"a": 7.633, "b": 5.856, "c": 10.348}, "sites": [["K", "4c", 0.0128, 0.25, 0.198], ["K", "4c", 0.3364, 0.25, 0.9153], ["Cr", "4c", 0.2712, 0.25, 0.5781], ["O", "4c", 0.2001, 0.25, 0.4279], ["O", "4c", 0.4855, 0.25, 0.5813], ["O", "8d", 0.1959, 0.0214, 0.651]], "relaxed_in": "r²SCAN", "starting_structure": "a measured one from the Crystallography Open Database"}, "values": {"electron_frohlich_coupling": null, "electron_polaron_binding_meV": null, "electron_polaron_mass_m_e": null, "hole_frohlich_coupling": 10.5, "hole_polaron_binding_meV": null, "hole_polaron_mass_m_e": null, "mean_longitudinal_polar_phonon_meV": 31}, "ground_state": {"method": "r²SCAN", "program": "dft", "energy_above_hull_meV_per_atom": 0, "magnetic_order": "none"}, "notes_on_the_results": {"notes": ["ε∞ is 2.70 and ε₀ is 7.14, and 1/ε∞ − 1/ε₀, as a mean over directions, is 0.229. The longitudinal polar modes that screen most lie between 15 and 122 meV. One mean stands for them only roughly.", "Electrons, at Γ: the conductivity mass is 6.7, and α uses ⟨√m⟩² = 5.7. Summed over the polar modes, α is 12.30, and with a mean phonon of 31 meV the length √(ħ/2mω) is 4.6 Å. The polaron is bound by 587 meV, and its mass is 2100. The polaron's binding and mass are unsure, since so strongly coupled a carrier may well trap itself and hop, which a large polaron's model doesn't describe. None of these numbers for the electrons counts as a value, since in r²SCAN another valley at the zone-boundary point k = (0, 0.5, 0.5), or a flat stretch of the band, lies within 0.05 eV of their edge, and the model leaves that out.", "Holes, at Γ: the conductivity mass is 4.3, and α uses ⟨√m⟩² = 4.3. Summed over the polar modes, α is 10.52, and with a mean phonon of 31 meV the length √(ħ/2mω) is 5.4 Å. The polaron is bound by 456 meV, and its mass is 710. With the band's anisotropy, the coupling adds to the polaron's mass, to first order, as α = 11.71 would in a round band. By direction and band, the masses run from about 2.2 to 7.2 or more, so one mass stands for them only roughly. The polaron's binding and mass count as no value, since so strongly coupled a carrier may well trap itself and hop, which a large polaron's model doesn't describe. Another valley at the zone-boundary point k = (0, 0.5, 0.5), 0.06 eV further from the gap, is left out.", "Each band within 0.12 eV of an edge is calculated out to 0.4 Å⁻¹ from it, and interpolated smoothly between the calculated directions. The conductivity mass is from the carriers' mean squared speed in those bands, by Boltzmann's weights. Their kT is set to two fifths of the phonons' energy, so that a parabolic band's current would be carried at that energy.", "For the coupling and the range of masses, a band is taken as a parabola in each direction, which understates α and the polaron's mass where it flattens further out. Where it doesn't reach the phonons' energy, the parabola is fitted where it comes nearest to that, and is rough. In the coupling, a split-off band counts by its Boltzmann factor at 300 K, or is left out if it's over 0.04 eV away and flat in some direction. A polaron's mass is the conductivity mass times the factor that Feynman's whole solution gives for the ellipsoid that best fits its band.", "The lowest vibration at Γ, at 25 cm⁻¹, is too near zero to tell whether the crystal would distort."]}, "run_times": {"this_property": ["r²SCAN DFPT Γ-point phonons, permittivity and Born charges with their ground state (28 atoms, 24 k-points, further k-points of its own for the field's response): 1.7 min on 16 vCPUs (Intel Xeon).", "r²SCAN single point with band energies (28 atoms, 24 k-points, bands at 56 k-points): 9 s on 16 vCPUs (AMD EPYC).", "r²SCAN single point with band energies, 5 runs (28 atoms, 24 k-points): from 34 s (bands at 4 k-points) to 74 s (bands at 10 k-points) on 4 vCPUs (Intel Xeon), summing to 4.5 min.", "Together these used 47 vCPU-minutes."]}}